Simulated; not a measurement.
{"formula": "NaGdSiS4", "space_group": "P2_1", "property": "Mössbauer parameters", "of": {"nucleus": "155Gd"}, "method": {"name": "r²SCAN", "program": "dft", "known_error": "In our tests its isomer shifts missed 17 measured ones by 0.02 mm/s on average, of a range of 0.7."}, "notes": ["The parameters are for atoms at rest. Velocities are for the γ ray of 86.5 keV. The coupling is eQVzz, for the ground level's tabulated quadrupole moment Q of +1270 mb (Stone, IAEA, INDC(NDS)-0833, 2021).", "The isomer shift is against a source in SmPd₃, from the density at the nucleus by a straight line that is fitted to the measured shifts of 17 sites. Thirteen of those sites are in closely related silicides, and none is in an oxide. In our tests on three metals, Vzz was 0.4 to 1.6 times the measured one.", "Spin–orbit coupling is left out, which can move the gradients at and beside Gd. In our tests it moved some heavy elements' by next to nothing, and Bi's in Bi₂Se₃ by over half.", "The gradients are those of the magnetic state, whose order, uneven filling of the orbitals or slight distortion can give a site a gradient or an asymmetry that the structure's symmetry forbids.", "The remaining notes are on the crystal's structure and ground state.", "The gap in r²SCAN is typically 20 to 30% too narrow, by our tests.", "r²SCAN can choose the wrong magnetic order, or give one to a crystal that really has none."], "caution": "The crystal's structure or ground state is in some doubt; see the notes after the results.", "structure": {"cell": {"a": 6.42, "b": 6.627, "c": 7.852, "beta": 106.25}, "sites": [["Na", "2a", 0.2367, 0, 0.4377], ["Gd", "2a", 0.2749, 0.9751, 0.9471], ["Si", "2a", 0.2687, 0.4387, 0.1898], ["S", "2a", 0.0654, 0.4221, 0.3561], ["S", "2a", 0.0841, 0.3888, 0.9223], ["S", "2a", 0.4641, 0.7038, 0.2258], ["S", "2a", 0.4888, 0.7102, 0.7556]], "relaxed_in": "r²SCAN", "starting_structure": "a guess, made by putting other elements into another crystal's structure, and relaxing or resizing it with learned potentials"}, "values": {"sites": {"Gd": {"isomer_shift_mm_per_s": 0.56, "quadrupole_coupling_mm_per_s": -3.45, "Vzz_1e21_V_per_m2": -7.84, "asymmetry": 0.71, "Vzz_axis": "at 31° to its shortest bond (to S)"}}}, "ground_state": {"method": "r²SCAN", "program": "dft", "energy_above_hull_meV_per_atom": 0, "magnetic_order": "antiferromagnetic", "kind_of_order_is_decided_in_this_method": false}, "notes_on_the_results": {"notes": ["No hyperfine field is given, since in our tests at Eu and Gd its contact part was 3 to 8 times the whole measured field.", "The remaining notes are on the crystal's structure and ground state.", "The magnetic order is undecided, since the lowest states are too close to rank with confidence.", "The gap depends on the order: in r²SCAN and on the same k-points, another state, with a net moment of 7.0 μB per formula unit, has a gap that is 0.06 eV narrower."]}, "run_times": {"this_property": ["r²SCAN single point with electric field gradients (14 atoms, 120 k-points, spin-polarised): 90 s on 16 vCPUs (Intel Xeon)."]}}